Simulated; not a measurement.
{"what": "the Hf 4f and O 1s XPS lines at a defect", "defect": "a vacancy of O", "place": "4.8 Å into the amorphous HfO₂ from interface 2, the first interface of SiO₂ with HfO₂", "stack": "HfO₂/SiO₂ on Si(110)", "series": ["XPS lines: the O vacancy in a stack of HfO₂/SiO₂ on Si(110), by its depth at interface 2, the first interface of SiO₂ with HfO₂"], "model": "The clean cell has 290 atoms and is 10.9 × 11.5 Å in the plane. It repeats 15 Å of Si, 5 Å of amorphous SiO₂, 10 Å of amorphous HfO₂ and 5 Å of amorphous SiO₂, with no vacuum. The cell is a periodic stack of 15 Å of Si(110), at its own r²SCAN lattice in the plane, and 10 Å of amorphous HfO₂, of about 8.9 g/cm³, with 5 Å of amorphous SiO₂ between them on each side. The channel's two faces have 20 Si–O and 4 Si–H bonds. The film has just enough oxygen to close every shell. The learned potentials NEP89 and PET-MAD melted the film and cooled it over about 160 ps, with restraints that kept the faces' chosen bonds, the layers and a small dipole, and kept it from crystallising. It was chosen from several such quenches for a clean gap and a weak field in the channel, in r²SCAN. r²SCAN made and undid 24 defects in it, to let it settle, and relaxed its atoms and its period. A real interface has many local structures, and this is only one model.", "method": "XPS binding energies by ΔSCF in VASP 6.6.1, with plane waves to 420 eV and PAW potentials, in the screened hybrid HSE06, the meta-GGA r²SCAN and the GGA PBEsol, each self-consistent. A binding energy is the total energy with one core electron taken from one atom, less the ground state's, with the atoms held. The valence electrons relax about the hole. The hole is spherical and has no spin, and the other core electrons are frozen, so there are no multiplets, spin–orbit splittings, satellites or widths. The structures were relaxed beforehand in our DFT code's HSE06. The runs have the one k-point (¼, ¼, ¼). The electron leaves the cell, and the hole's periodic images are removed by this study's own solution of Komsa and Pasquarello's model, with the layers' calculated optical permittivities. That leaves a lone hole at its nearest interface, with the thick layer on each side going on for ever, and with any layer of under 8.5 Å between them as it is. No layer has free carriers. The defect has the lowest form that a search found near its site, from starts that were built by rule or proposed by learned potentials. It's named as it was built, and its bonds show what it became. Only a few of the added and near atoms have a hole. Most near ones were picked for a bond to an added atom or for the largest change of their potential in our DFT code, so they aren't typical. Each charge has the spin that a search for lower electronic states found in our DFT code, and keeps it with the hole. Of the charges that stayed at the defect, those given are up to three that HSE06 has lowest as the Fermi level crosses the gap of Si, with the one at its top, and the neutral one of a bare O vacancy. None under −4 was tried, and those over +4 only for some impurities and added protons. The defect's own images are removed by that model too, with static permittivities, and its cell is lined up with the clean stack at the far atoms. The PAW files are H, Hf_sv_GW, O and Si_GW. VASP's warning from BRMIX comes once, as a charged cell's run starts from neutral atoms' densities, and is harmless there. Where mixing didn't settle, a run went on by direct minimisation, and any error from FEXCP is that first try's.", "known_errors": "Against measurements, this study's HSE06 values (r²SCAN's at metals) were off on average by 0.32 eV (28.4%) in 55 shifts of atoms at interfaces or defects (with the right sign in 50 of the 51 of 0.3 eV or more), 0.33 eV (12.1%) in 16 shifts between layers (with the right sign in 16 of the 16 of 0.3 eV or more) and 0.42 eV (42% of a typical shift of 1 eV) in 38 lines counted from another element's or from a metal's Fermi level. Our marks are 25% with nine right signs in ten for each of the first two groups, and 0.5 eV for the third. By those, the first misses. Without GeO₂'s values, whose miss led us to change Ge's PAW file, the first group was 0.29 eV (26.6%) off, and the first misses. 49 more measured values have no calculated one. A measured peak's assignment to a bonding is itself often inferred, and some were measured on another shell, as Ga's and Ge's 3d. Of the shifts in the first two groups, O's 12 were 0.50 eV (32.1%) off. As a test of the frozen core, HSE06's shifts between gas molecules were set against all-electron ΔSCF in PySCF: Hf 4f was, on average over 3 shifts, 0.29 eV (21%) too large; O 1s was, on average over 15 shifts, 0.02 eV (1%) off. In r²SCAN, a cell of twice the area moved six shifts in three clean stacks by up to 0.04 eV (4% of a shift of 1 eV), and a 4 × 4 mesh of k-points by up to 0.01. A shift between two layers includes this model's interface dipole. Its error can only be judged from the band offsets, which have the functional's own error too. In our DFT code's HSE06 its barrier for holes from Si into amorphous SiO₂, as a mean over its interfaces, is 0.91 eV (20%) under the median of 4 laboratories' measurements. In our DFT code's HSE06 its barrier for holes from amorphous HfO₂ into amorphous SiO₂, as a mean over its interfaces, is 0.26 eV (25%) under the median of 2 laboratories' measurements. Over this study's defects the size checks average 0.02, 0.03 and 0.07 eV at charges 0, ±1 and ±2 (about 9, 3 and 6% of the initial-state changes), though far-reaching forms have none. At ±3 and ±4, where few have one, the correction for the defect's images averages 0.4 eV (25%). No higher charge has one, so those are the least sure. ", "notes": ["With the defect in charge +2, 13 bonds beyond the defect's own atoms have formed or broken, so the changes include a rearrangement of the stack.", "An unpaired electron splits the lines of the atoms that it lies on, and the values are of the mean.", "A hole and its periodic images can pull an empty level under the filled ones, and the lowest state then has electrons in that level, which sudden photoemission need not put there. Where that happened or was likely, or the run didn't settle, the value is instead that of the state which direct minimisation reaches from the ground state's orbitals, with no empty bands, of which VASP warns. That is so in HSE06, r²SCAN and PBEsol for Hf260 in the clean stack, Hf265 in the clean stack, Hf255 in the clean stack, Hf195 in the clean stack, Hf178 in the clean stack, Hf195 in charge +2, Hf178 in charge +2 and Hf178 in charge 0.", "No value is given where a run didn't converge or gave no result. That is so in HSE06 for O144 in charge +2, O127 in charge +2 and O127 in charge +1, and in HSE06 and PBEsol for Hf178 in charge +1.", "No value is given where the hole pulls an empty level under the filled ones, and draws electrons into it, which sudden photoemission need not do. That is so in r²SCAN and PBEsol for O144 in charge +2, O127 in charge +2, Hf195 in charge +1 and O127 in charge +1, and in HSE06, r²SCAN and PBEsol for O144 in charge +1 and Hf195 in charge 0, and in r²SCAN for Hf178 in charge +1.", "No value is given where it wasn't run, as r²SCAN's hole had drawn electrons into an empty level. That is so in HSE06 for Hf195 in charge +1."], "conventions": "A shift is positive where the binding energy is higher, and counts from a layer's mean line in the clean stack: Hf 4f from that of the amorphous HfO₂ and O 1s from that of the amorphous SiO₂ between interfaces 1 and 2. A mean line is that of the layer's regular inner atoms, with their mean initial state and the mean screening of up to three of them. A shift's initial-state part is that of the core's Kohn–Sham level in the ground state, and its final-state part is the rest, which comes from how the hole is screened. Each binding energy is calculated as a difference from the same line in a gas, and put on an absolute scale by the measured O 1s at 539.9 eV in H₂O (as given in Huang, J. Chem. Theory Comput., 20, 7990, 2024). A shift uses no measured value. The valence edge of Si is its bulk's, at the layer's middle in the clean stack, in each functional's own bands, and a crystal's includes spin–orbit coupling. Its distance from this cell's last filled level is our DFT code's, with r²SCAN's for PBEsol. A measurement from the Fermi level is higher by that level's height over the edge. An IAO charge is an atom's charge in our DFT code's intrinsic atomic orbitals, in HSE06, without the hole. Atoms keep their numbers in the clean stack. A depth counts from the plane that divides two layers, which an interface's own atoms can lie on either side of. Interface 1 is the upper (110) face of Si under SiO₂. Interface 2 is the first interface of SiO₂ with HfO₂. Interface 3 is the second interface of SiO₂ with HfO₂. Interface 4 is the lower (110) face of Si under SiO₂. Added atoms follow the last. A change is an atom's binding energy with the defect, less its own in the clean stack. Places in Å count from the defect's centre, with z across the layers. A size check is what a cell of twice the area, relaxed again, would add to a line's initial-state part, going by the potential at that atom in our DFT code's HSE06. The values don't include it.", "mean_lines_of_the_clean_stack": [{"line": "O 1s", "layer": "amorphous SiO₂ between interfaces 1 and 2", "inner_atoms": 19, "of_which_a_hole_counts_in_the_mean": 3, "shift_eV": "the zero", "O 1s binding energy from the valence edge of Si, eV": {"HSE06": 531.88, "r²SCAN": 532.19, "PBEsol": 532.32}, "standard_deviation_of_their_initial_state_shifts_in_PBEsol_eV": 0.23, "slope_of_the_layer's_initial_state_shifts_along_z_in_PBEsol_eV_per_nm": 0.42, "part of the line that is screening by the other layers, in the continuum model, eV": -0.62}, {"line": "Hf 4f", "layer": "amorphous HfO₂", "inner_atoms": 14, "of_which_a_hole_counts_in_the_mean": 3, "shift_eV": "the zero", "Hf 4f binding energy from the valence edge of Si, less that of gaseous HfF₄ from the vacuum, eV": {"HSE06": -8.82, "r²SCAN": -8.5, "PBEsol": -8.36}, "standard_deviation_of_their_initial_state_shifts_in_PBEsol_eV": 0.22, "slope_of_the_layer's_initial_state_shifts_along_z_in_PBEsol_eV_per_nm": -0.18, "part of the line that is screening by the other layers, in the continuum model, eV": 0.01}, {"line": "O 1s", "layer": "amorphous HfO₂", "inner_atoms": 29, "of_which_a_hole_counts_in_the_mean": 3, "shift_eV": {"HSE06": -1.73, "r²SCAN": -1.76, "PBEsol": -1.64}, "O 1s binding energy from the valence edge of Si, eV": {"HSE06": 530.15, "r²SCAN": 530.42, "PBEsol": 530.68}, "standard_deviation_of_their_initial_state_shifts_in_PBEsol_eV": 0.32, "slope_of_the_layer's_initial_state_shifts_along_z_in_PBEsol_eV_per_nm": -0.18, "part of the line that is screening by the other layers, in the continuum model, eV": 0.01}, {"line": "O 1s", "layer": "amorphous SiO₂ between interfaces 3 and 4", "inner_atoms": 14, "of_which_a_hole_counts_in_the_mean": 3, "shift_eV": {"HSE06": -0.12, "r²SCAN": -0.11, "PBEsol": -0.07}, "O 1s binding energy from the valence edge of Si, eV": {"HSE06": 531.76, "r²SCAN": 532.08, "PBEsol": 532.25}, "standard_deviation_of_their_initial_state_shifts_in_PBEsol_eV": 0.2, "slope_of_the_layer's_initial_state_shifts_along_z_in_PBEsol_eV_per_nm": 0.2, "part of the line that is screening by the other layers, in the continuum model, eV": -0.55}], "the_same_atoms_in_the_clean_stack": [{"atom": "Hf195", "place": "4.9 Å into the amorphous HfO₂ from interface 2", "bonds_angstrom": {"O183": 1.972, "O190": 1.986, "O132": 2.125, "O149": 2.134, "O207": 2.204, "O262": 2.388}, "iao_charge": 1.55, "Hf 4f shift, eV": {"HSE06": 0.11, "r²SCAN": 0.1, "PBEsol": 0.1}, "parts_of_PBEsol's_shift_eV": {"initial_state": 0.15, "final_state": -0.05}}, {"atom": "O144", "place": "4.1 Å into the amorphous HfO₂ from interface 3", "bonds_angstrom": {"Hf199": 2.044, "Hf121": 2.083, "Hf260": 2.201}, "bond_angles_degrees": [93, 121, 142], "iao_charge": -0.8, "O 1s shift, eV": {"HSE06": -1.67, "r²SCAN": -1.71, "PBEsol": -1.6}, "parts_of_PBEsol's_shift_eV": {"initial_state": -0.4, "final_state": -1.2}}, {"atom": "Hf178", "place": "3.3 Å into the amorphous HfO₂ from interface 3", "bonds_angstrom": {"O150": 1.947, "O123": 2.036, "O232": 2.05, "O124": 2.095, "O127": 2.202, "O290": 2.412}, "iao_charge": 1.59, "Hf 4f shift, eV": {"HSE06": 0.09, "r²SCAN": 0.1, "PBEsol": 0.1}, "parts_of_PBEsol's_shift_eV": {"initial_state": 0.07, "final_state": 0.03}}, {"atom": "O127", "place": "4.4 Å into the amorphous HfO₂ from interface 3", "bonds_angstrom": {"Hf265": 2.028, "Hf121": 2.118, "Hf178": 2.202}, "bond_angles_degrees": [98, 100, 111], "iao_charge": -0.79, "O 1s shift, eV": {"HSE06": -1.73, "r²SCAN": -1.77, "PBEsol": -1.65}, "parts_of_PBEsol's_shift_eV": {"initial_state": -0.44, "final_state": -1.21}}], "with_the_defect": [{"charge": "+2", "net_spin_moment_mu_B": 0, "Fermi levels at which our DFT code's HSE06 has it lowest of the charges that stayed at the defect, in eV over the valence edge of Si where that layer comes nearest, in a gap of 1.13 eV": [0.0], "place": "4.8 Å into the amorphous HfO₂ from interface 2", "new_bonds_angstrom": {"O123–Hf195": 2.24, "O124–Hf195": 2.38, "O132–Hf234": 2.38, "O160–Hf282": 2.46, "O173–Hf255": 2.81, "Hf178–O204": 2.13, "O193–Hf253": 2.3, "Hf195–O232": 2.37, "Hf199–O262": 2.38, "Hf218–O290": 2.49, "O221–Hf285": 2.46, "O237–Hf260": 2.44}, "broken_bonds_angstrom": {"O124–Hf178": 2.97, "O157–Hf276": 3.2, "Hf185–O190": 3.7, "Hf195–O262": 3.72, "Hf259–O290": 3.31}, "atoms_with_a_hole": [{"atom": "Hf195", "which": "1.9 Å from the defect's centre", "place": "5.1 Å into the amorphous HfO₂ from interface 3", "bonds_angstrom": {"O190": 1.986, "O207": 2.14, "O149": 2.163, "O132": 2.192, "O123": 2.235, "O232": 2.37, "O124": 2.383}, "iao_charge": 1.55, "Hf 4f shift, eV": {"HSE06": 0.67, "r²SCAN": 0.61, "PBEsol": 0.51}, "parts_of_PBEsol's_shift_eV": {"initial_state": 0.67, "final_state": -0.16}, "change_eV": {"HSE06": 0.56, "r²SCAN": 0.51, "PBEsol": 0.41}, "parts_of_PBEsol's_change_eV": {"initial_state": 0.52, "final_state": -0.11}}, {"atom": "O144", "which": "2.7 Å from the defect's centre", "place": "4.2 Å into the amorphous HfO₂ from interface 3", "bonds_angstrom": {"Hf121": 1.999, "Hf199": 2.04, "Hf260": 2.427}, "bond_angles_degrees": [87, 124, 148], "iao_charge": -0.79}, {"atom": "Hf178", "which": "3.4 Å from the defect's centre", "place": "3.6 Å into the amorphous HfO₂ from interface 3", "bonds_angstrom": {"O150": 1.983, "O123": 2.089, "O290": 2.122, "O204": 2.125, "O127": 2.243, "O232": 2.28}, "iao_charge": 1.63, "Hf 4f shift, eV": {"HSE06": 0.91, "r²SCAN": 0.84, "PBEsol": 0.72}, "parts_of_PBEsol's_shift_eV": {"initial_state": 0.79, "final_state": -0.07}, "change_eV": {"HSE06": 0.82, "r²SCAN": 0.73, "PBEsol": 0.63}, "parts_of_PBEsol's_change_eV": {"initial_state": 0.71, "final_state": -0.08}}, {"atom": "O127", "which": "2.5 Å from the defect's centre", "place": "4.7 Å into the amorphous HfO₂ from interface 3", "bonds_angstrom": {"Hf265": 2.038, "Hf121": 2.128, "Hf178": 2.243}, "bond_angles_degrees": [95, 108, 125], "iao_charge": -0.81}], "near_atoms_angstrom": {"O190": [-1.33, 0.32, -1.07], "Hf195": [-1.6, -0.77, 0.57], "O123": [0.02, -2.27, 0.27], "O232": [0.05, -0.53, 2.25], "Hf121": [1.36, 0.96, 1.65], "O127": [2.15, -0.89, 0.96], "Hf265": [1.84, -1.65, -0.91], "O144": [-0.13, 2.26, 1.39], "O256": [2.15, 0.29, -1.79], "O287": [0.53, -1.66, -2.44], "O207": [-2.15, 0.64, 2.09], "O270": [-0.16, 2.77, -1.31], "O187": [2.43, 2.24, 0.39], "O132": [-2.22, -2.45, -0.69], "Hf224": [1.86, 2.38, -1.62], "Hf241": [-1.29, 1.68, -2.71], "Hf178": [1.1, -2.54, 2.04]}, "PBEsol's initial-state changes of the near atoms' lines, with no hole, eV": {"O190 1s": 0.08, "Hf195 4f": 0.52, "O123 1s": 0.59, "O232 1s": 0.41, "Hf121 4f": 0.33, "O127 1s": 0.49, "Hf265 4f": -0.04, "O144 1s": 0.06, "O256 1s": 0.41, "O287 1s": 0.23, "O207 1s": 0.15, "O270 1s": 0.07, "O187 1s": 0.35, "O132 1s": 0.38, "Hf224 4f": 0.0, "Hf241 4f": 0.46, "Hf178 4f": 0.71}}, {"charge": "+1", "net_spin_moment_mu_B": 1, "hirshfeld_spins_in_dft's_HSE06": {"Hf121": 0.19, "Hf195": 0.46}, "place": "4.8 Å into the amorphous HfO₂ from interface 2", "new_bonds_angstrom": {"O132–Hf234": 2.14, "O144–Hf195": 2.43, "Hf238–O240": 2.73}, "broken_bonds_angstrom": {"O132–Hf195": 3.8, "O149–Hf276": 3.11}, "atoms_with_a_hole": [{"atom": "Hf195", "which": "2.0 Å from the defect's centre", "place": "5.2 Å into the amorphous HfO₂ from interface 2", "bonds_angstrom": {"O149": 1.979, "O190": 1.999, "O207": 2.104, "O262": 2.109, "O144": 2.433}, "iao_charge": 1.26}, {"atom": "O144", "which": "2.7 Å from the defect's centre", "place": "4.2 Å into the amorphous HfO₂ from interface 3", "bonds_angstrom": {"Hf121": 2.07, "Hf199": 2.108, "Hf260": 2.341, "Hf195": 2.433}, "iao_charge": -0.81}, {"atom": "Hf178", "which": "3.2 Å from the defect's centre", "place": "3.4 Å into the amorphous HfO₂ from interface 3", "bonds_angstrom": {"O150": 1.936, "O123": 2.031, "O124": 2.06, "O232": 2.077, "O290": 2.236, "O127": 2.327}, "iao_charge": 1.56}, {"atom": "O127", "which": "2.3 Å from the defect's centre", "place": "4.6 Å into the amorphous HfO₂ from interface 3", "bonds_angstrom": {"Hf121": 2.017, "Hf265": 2.048, "Hf178": 2.327}, "bond_angles_degrees": [99, 101, 131], "iao_charge": -0.79}], "near_atoms_angstrom": {"Hf195": [-1.88, 0.72, 0.36], "Hf121": [1.24, 0.87, 1.65], "O127": [1.82, -0.97, 1.04], "Hf265": [1.7, -1.88, -0.79], "O144": [-0.31, 2.23, 1.45], "O123": [-2.74, 0.31], "O256": [2.07, 0.27, -1.86], "O232": [0.05, -0.25, 2.81], "O287": [0.42, -1.7, -2.38], "O270": [-0.36, 2.65, -1.25], "O190": [-2.49, 0.9, -1.53], "O187": [2.35, 2.12, 0.35], "Hf178": [0.31, -2.24, 2.27], "Hf224": [1.75, 2.39, -1.65], "O149": [-3.3, -0.64, 0.61], "O207": [-2.36, 1.0, 2.39], "O132": [-2.16, -2.84, -0.91]}, "PBEsol's initial-state changes of the near atoms' lines, with no hole, eV": {"Hf195 4f": 0.06, "Hf121 4f": 0.18, "O127 1s": 0.49, "Hf265 4f": 0.06, "O144 1s": 0.62, "O123 1s": 0.09, "O256 1s": 0.2, "O232 1s": 0.34, "O287 1s": 0.14, "O270 1s": 0.12, "O190 1s": 0.0, "O187 1s": 0.33, "Hf178 4f": 0.07, "Hf224 4f": 0.05, "O149 1s": -0.56, "O207 1s": 0.26, "O132 1s": -0.34}}, {"charge": "0", "net_spin_moment_mu_B": 0, "Fermi levels at which our DFT code's HSE06 has it lowest of the charges that stayed at the defect, in eV over the valence edge of Si where that layer comes nearest, in a gap of 1.13 eV": "none", "place": "4.8 Å into the amorphous HfO₂ from interface 2", "new_bonds_angstrom": {"O132–Hf234": 2.22, "O144–Hf195": 2.39, "Hf195–O270": 2.75}, "broken_bonds_angstrom": {"O132–Hf195": 3.61}, "atoms_with_a_hole": [{"atom": "Hf195", "which": "1.9 Å from the defect's centre", "place": "5.1 Å into the amorphous HfO₂ from interface 2", "bonds_angstrom": {"O190": 1.999, "O207": 2.091, "O262": 2.104, "O149": 2.22, "O144": 2.385, "O270": 2.755}, "iao_charge": 1.14, "size_check_eV": 0.07}, {"atom": "O144", "which": "2.7 Å from the defect's centre", "place": "4.2 Å into the amorphous HfO₂ from interface 3", "bonds_angstrom": {"Hf199": 2.103, "Hf121": 2.142, "Hf260": 2.309, "Hf195": 2.385}, "iao_charge": -0.81, "O 1s shift, eV": {"HSE06": -1.45, "r²SCAN": -1.49, "PBEsol": -1.33}, "parts_of_PBEsol's_shift_eV": {"initial_state": 0.03, "final_state": -1.36}, "change_eV": {"HSE06": 0.23, "r²SCAN": 0.22, "PBEsol": 0.27}, "parts_of_PBEsol's_change_eV": {"initial_state": 0.42, "final_state": -0.15}, "size_check_eV": 0.13}, {"atom": "Hf178", "which": "3.3 Å from the defect's centre", "place": "3.3 Å into the amorphous HfO₂ from interface 3", "bonds_angstrom": {"O150": 1.953, "O123": 2.02, "O232": 2.063, "O124": 2.064, "O127": 2.286, "O290": 2.331}, "iao_charge": 1.55, "Hf 4f shift, eV": {"HSE06": -0.03, "r²SCAN": -0.04, "PBEsol": -0.04}, "parts_of_PBEsol's_shift_eV": {"initial_state": 0.1, "final_state": -0.14}, "change_eV": {"HSE06": -0.13, "r²SCAN": -0.14, "PBEsol": -0.14}, "parts_of_PBEsol's_change_eV": {"initial_state": 0.02, "final_state": -0.16}, "size_check_eV": -0.04}, {"atom": "O127", "which": "2.5 Å from the defect's centre", "place": "4.5 Å into the amorphous HfO₂ from interface 3", "bonds_angstrom": {"Hf121": 2.02, "Hf265": 2.041, "Hf178": 2.286}, "bond_angles_degrees": [97, 101, 120], "iao_charge": -0.76, "O 1s shift, eV": {"HSE06": -1.59, "r²SCAN": -1.62, "PBEsol": -1.49}, "parts_of_PBEsol's_shift_eV": {"initial_state": -0.15, "final_state": -1.34}, "change_eV": {"HSE06": 0.14, "r²SCAN": 0.15, "PBEsol": 0.17}, "parts_of_PBEsol's_change_eV": {"initial_state": 0.29, "final_state": -0.12}, "size_check_eV": 0.04}], "near_atoms_angstrom": {"Hf195": [-1.75, 0.79, 0.28], "Hf121": [1.19, 0.75, 1.6], "O127": [1.9, -1.08, 1.12], "Hf265": [1.64, -1.83, -0.76], "O144": [-0.29, 2.29, 1.44], "O256": [2.07, 0.27, -1.92], "O123": [0.15, -2.81, 0.35], "O270": [-0.44, 2.66, -1.26], "O287": [0.41, -1.69, -2.42], "O232": [0.24, -0.36, 2.99], "O190": [-2.52, 0.87, -1.56], "O187": [2.35, 2.01], "Hf178": [0.36, -2.3, 2.29], "O207": [-2.13, 0.88, 2.34], "Hf224": [1.7, 2.36, -1.59], "O132": [-2.17, -2.6, -0.85], "O149": [-3.58, -0.36, 0.77]}, "PBEsol's initial-state changes of the near atoms' lines, with no hole, eV": {"Hf195 4f": 0.01, "Hf121 4f": -0.13, "O127 1s": 0.29, "Hf265 4f": -0.03, "O144 1s": 0.42, "O256 1s": 0.08, "O123 1s": 0.01, "O270 1s": 0.14, "O287 1s": 0.01, "O232 1s": 0.15, "O190 1s": -0.01, "O187 1s": 0.0, "Hf178 4f": 0.02, "O207 1s": 0.14, "Hf224 4f": 0.0, "O132 1s": -0.26, "O149 1s": -0.09}}], "agreement_of_the_functionals_on_the_changes": {"margin": 0.1, "all methods": {"on_each_atom's_sign": {"agree": 5, "disagree": 0}, "on_each_pair's_order": {"agree": 9, "disagree": 0, "too_close_to_tell": 1}}, "r²SCAN against HSE06": {"on_each_atom's_sign": {"agree": 5, "disagree": 0}, "on_each_pair's_order": {"agree": 9, "disagree": 0, "too_close_to_tell": 1}, "mean_difference": -0.03, "mean_absolute_difference_as_percent_of_the_mean_size": 9.0, "mean_absolute_difference_in_changes_between_atoms_as_percent_of_their_mean_size": 10.3}, "PBEsol against HSE06": {"on_each_atom's_sign": {"agree": 5, "disagree": 0}, "on_each_pair's_order": {"agree": 9, "disagree": 0, "too_close_to_tell": 1}, "mean_difference": -0.056, "mean_absolute_difference_as_percent_of_the_mean_size": 22.3, "mean_absolute_difference_in_changes_between_atoms_as_percent_of_their_mean_size": 27.6}}, "median minutes for one hole on 32 CPUs, with each functional starting from the last one's orbitals": {"PBEsol": 11.4, "r²SCAN": 11.6, "HSE06": 69.4}, "run_times": ["single points of the ground state in VASP, in PBEsol, then r²SCAN, then HSE06, 4 runs (289 to 290 atoms): 4,149 to 6,640 s each on 32 vCPUs (AMD EPYC, Intel Xeon).", "single points with a core hole in VASP, in PBEsol, then r²SCAN, then HSE06, 18 runs (289 to 290 atoms): 3,832 to 33,986 s each on 32 vCPUs (AMD EPYC, Intel Xeon).", "single points with a core hole and no empty bands in VASP, from PBEsol's ground state, in PBEsol, then r²SCAN, then HSE06, 9 runs (289 to 290 atoms): 10,421 to 25,629 s each on 32 vCPUs (AMD EPYC, Intel Xeon).", "single points with a core hole in VASP, in PBEsol, then r²SCAN (289 atoms): 4,715 s on 32 vCPUs (Intel Xeon).", "single points in VASP, with no result as it passed its time limit: 43,204 s on 32 vCPUs (AMD EPYC)."]}